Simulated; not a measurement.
{"formula": "Ba2Bi2O2Se3", "space_group": "C2/m", "property": "lattice thermal conductivity", "of": {"temperature_K": 600}, "method": {"name": "the phonons' Boltzmann equation with three-phonon, four-phonon and isotope scattering, and wave-like tunnelling between branches, on forces from r²SCAN+rVV10", "program": "The DFT code, phono3py 4.13 and FourPhonon 1.3, with our own scripts for the force constants", "known_error": "In our test of r²SCAN near 300 K on 7 crystals with such strongly damped phonons, it was typically a factor of 1.4 from the measured value, and mostly too low."}, "notes": ["The conductivity is a mean over directions, for the perfect lattice as it is at 0 K, whether or not that survives to this temperature.", "The force constants were fitted to the forces in 158 randomly displaced supercells, with Born charges found by perturbation theory with r²SCAN.", "The strongest bonds set the cubic forces' share, which says little of a loosely held atom.", "The carriers' medians are weighted by the heat that each mode carries, and that of the free path needn't be the product of the other two. These medians follow whichever modes still carry the heat, so more scattering can raise them.", "The carriers' speed along a direction is only its part that way, and the figures that name no direction are of the mean.", "Branches are counted from the lowest at each wavevector.", "The phonons' mesh has 1,050 wavevectors, and a listed mode's share of the heat is that of all its equivalent wavevectors together. The modes nearest Γ also stand for the longer waves that the mesh misses, so their shares, and those of the lowest frequencies, depend on the mesh. The four-phonon rates are sampled at random, so the lifetime and share of a mode that is scattered mostly that way can be far off.", "Tunnelling between branches is in the conductivity, and is left out of the shares of the heat and of the medians.", "The grains' walls are taken to scatter every phonon. The values by axis within one grain have the bulk crystal's tunnelling.", "An element's sites are numbered in the order in which the structure lists them.", "Wavevectors q are in the reciprocal axes of the conventional cell.", "The vibrations are calculated without spin–orbit coupling, which can shift them with such heavy atoms.", "The remaining notes are on the crystal's structure and ground state.", "Without spin–orbit coupling, the gap in r²SCAN+rVV10 of a compound of Pb, Bi or Po can be far wider than the real one, as it is in PbTe and Bi₂Te₃.", "With spin–orbit coupling a gap in r²SCAN+rVV10 is usually too narrow, so it needn't be nearer the real one than the gap without."], "caution": "Some of these results are doubtful; see the notes after them.", "structure": {"cell": {"a": 13.905, "b": 4.18, "c": 9.781, "beta": 123.6}, "sites": [["Ba", "4i", 0.0989, 0, 0.3963], ["Bi", "4i", 0.3135, 0, 0.8668], ["O", "4i", 0.3138, 0, 0.6543], ["Se", "2a", 0, 0, 0], ["Se", "4i", 0.3611, 0, 0.2709]], "relaxed_in": "r²SCAN+rVV10", "starting_structure": "a measured one from the Crystallography Open Database"}, "values": {"conductivity_W_per_m_K": 0.88, "conductivity_by_axis_W_per_m_K": {"a": 0.6, "b": 1.3, "c": 0.57}, "principal_conductivities_W_per_m_K": [0.52, 0.8, 1.3], "isotopically_pure_conductivity_W_per_m_K": 0.88, "conductivity_in_100_nm_grains_W_per_m_K": 0.79, "conductivity_by_axis_within_one_100_nm_grain_W_per_m_K": {"a": 0.52, "b": 1.2, "c": 0.5}, "frequency_below_which_heat_is_carried_in_100_nm_grains_cm-1": {"50%": 43, "90%": 303}, "percent_of_heat_by_the_lowest_three_branches_in_100_nm_grains": 57, "lattice_thermal_diffusivity_mm2_per_s": 0.57, "isochoric_heat_capacity_MJ_per_m3_K": 1.54, "heat_carriers": {"median_free_path_nm": 5.9, "median_speed_km_per_s": 1.6, "median_lifetime_ps": 3.8, "percent_of_heat_capacity_that_carries_half_the_heat": 1.8}, "heat_carriers_along_the_best_direction": {"median_speed_km_per_s": 1.3, "median_lifetime_ps": 2.4, "percent_of_heat_capacity_that_carries_half_the_heat": 2.7}, "heat_carriers_along_the_worst_direction": {"median_speed_km_per_s": 1.0, "median_lifetime_ps": 5.8, "percent_of_heat_capacity_that_carries_half_the_heat": 0.52}, "frequency_below_which_heat_is_carried_cm-1": {"50%": 38, "90%": 296}, "percent_of_heat_by_frequency_cm-1": {"0 to 50": 61, "50 to 100": 19, "100 to 150": 7, "150 to 200": 1, "200 to 250": 0, "250 to 300": 3, "300 to 350": 5, "over 350": 4}, "percent_of_heat_by_branch": {"1": 23, "2": 19, "3": 20, "4": 3, "5": 3, "6": 1, "7 to 27": 30}, "modes_that_carry_the_most_heat": [{"branch": 3, "at": "q = (0, 1/15, 0)", "equivalent_wavevectors": 2, "frequency_cm-1": 19, "speed_km_per_s": 3.5, "lifetime_ps": 16, "percent_of_heat": 1.8}, {"branch": 3, "at": "q = (0, 0, 1/7)", "equivalent_wavevectors": 2, "frequency_cm-1": 20, "speed_km_per_s": 3.4, "lifetime_ps": 16, "percent_of_heat": 1.7}, {"branch": 3, "at": "q = (1/5, 0, 0)", "equivalent_wavevectors": 2, "frequency_cm-1": 21, "speed_km_per_s": 3.5, "lifetime_ps": 15, "percent_of_heat": 1.7}, {"branch": 2, "at": "q = (1/5, 1/15, 0)", "equivalent_wavevectors": 4, "frequency_cm-1": 15, "speed_km_per_s": 1.9, "lifetime_ps": 29, "percent_of_heat": 1.6}, {"branch": 1, "at": "q = (1/5, 0, 0)", "equivalent_wavevectors": 2, "frequency_cm-1": 10, "speed_km_per_s": 1.8, "lifetime_ps": 56, "percent_of_heat": 1.6}, {"branch": 1, "at": "q = (1/5, 1/15, −1/7)", "equivalent_wavevectors": 4, "frequency_cm-1": 13, "speed_km_per_s": 1.8, "lifetime_ps": 33, "percent_of_heat": 1.6}, {"branch": 3, "at": "q = (1/5, 0, −1/7)", "equivalent_wavevectors": 2, "frequency_cm-1": 16, "speed_km_per_s": 2.8, "lifetime_ps": 23, "percent_of_heat": 1.5}, {"branch": 3, "at": "q = (0, 1/15, 1/7)", "equivalent_wavevectors": 4, "frequency_cm-1": 26, "speed_km_per_s": 3.3, "lifetime_ps": 7.6, "percent_of_heat": 1.3}], "heat_capacity_weighted_anharmonic_linewidth_percent_of_frequency": 6.7, "cubic_forces_at_classical_thermal_displacements_percent_of_harmonic": 28, "four_phonon_percent_of_heat_carrying_phonons_scattering": 20, "tunnelling_percent_of_conductivity": 24}, "ground_state": {"method": "r²SCAN+rVV10", "program": "dft", "energy_above_hull_meV_per_atom": 0, "magnetic_order": "none"}, "notes_on_the_results": {"notes": ["The direction of the lowest principal value lies 23° from c.", "The conductivity would be 51% higher without four-phonon scattering, and unchanged in the relaxation-time approximation. The rise without four-phonon scattering is more than those collisions' share suggests, partly since it rests on modes with little other scattering, which are sampled coarsely.", "Our own correction for the longest sound waves, which phono3py's mesh samples poorly, gives 8% of the conductivity.", "Tunnelling isn't calculated again for the mean values without four-phonon scattering, with one isotope of each element and in grains, but is held at 0.21 W/(m K).", "By the fitted force constants, the lowest optical mode at Γ is 50 cm⁻¹, moving the atoms mostly along b, with 76% of its kinetic energy on Bi and 14% on Ba; and the lowest mode of the waves that double the cell, at q = (0, 0, 1/2), is 30 cm⁻¹, moving the atoms mostly along b, with 69% of its kinetic energy on Bi and 22% on Se (14% on Se2). Under 40 cm⁻¹ the fit can be off by tens of cm⁻¹, and can hide a weak instability.", "At 600 K its phonons are strongly damped. Heat then also shifts their frequencies, which is left out, and can change the value by a third or more.", "A separate calculation of its harmonic spectrum, by frozen waves, found no imaginary mode at its own wavevectors.", "The remaining notes are on the crystal's structure and ground state.", "The crystal's relaxation began in space group P2_1/c with 18 atoms in the primitive cell, and ended within 0.03 Å of the higher symmetry of space group C2/m."]}, "run_times": {"this_property": ["Drawing of randomly displaced supercells: 1 s on 4 vCPUs (AMD EPYC).", "r²SCAN+rVV10 single point, 134 runs: from 10 s (36 atoms, 6 k-points) to 48 s (45 atoms, 2×2×2 k-mesh) on 16 vCPUs, summing to 37 min.", "r²SCAN+rVV10 single point, 28 runs (27 atoms): from 14 s to 25 s (both of those: 2×2×2 k-mesh) on 4 vCPUs (AMD EPYC), summing to 8.0 min.", "r²SCAN DFPT permittivity and Born charges with their ground state (9 atoms, 81 k-points, further k-points of its own for the field's response): 65 s on 16 vCPUs (AMD EPYC).", "phono3py and FourPhonon, phonon Boltzmann transport with three-phonon scattering and randomly sampled four-phonon processes, after a fit of force constants to given forces (9 atoms, 1,050 three-phonon q-points): 5.5 min on 16 vCPUs (AMD EPYC).", "Together these used 12 vCPU-hours."]}}